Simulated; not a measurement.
{"formula": "Ba3Y2O6", "space_group": "I4/mmm", "property": "Seebeck coefficient against doping and temperature", "of": {"carriers": "holes"}, "method": {"name": "Boltzmann equation at a constant relaxation time, on HSE06's bands with spin–orbit coupling, as our own script fitted them to its levels and r²SCAN's", "program": "The DFT code and BoltzTraP2 26.3.1", "known_error": "In our only tests with gaps over 1 eV in r²SCAN, on three oxides and TiCoSb, whose gaps reach 2.2 eV, it fell short of all 14 measured coefficients, typically by a third. Our checks add no k-points between the lines that a note describes, so a value can occasionally be off by several times what they show, above all where many bands cross near an edge, as in a supercell."}, "notes": ["Each mass is that of one parabolic band with as many holes and the same conductivity or Seebeck coefficient.", "While one sign of carrier conducts, the coefficient depends on how the relaxation time changes with energy, and not on its length. The second set of values has scattering in proportion to the density of states, which in doped crystals missed measurements by more, nearly always falling short, and sometimes had the wrong sign.", "Doping only moves the Fermi level in the static crystal's bands, which is crude at 10²¹ per cm³. Phonon drag and polarons are left out, and whether the crystal can be so doped or so heated isn't calculated.", "The remaining notes are on the crystal's structure and ground state.", "The gap in r²SCAN is typically 20 to 30% too narrow, by our tests."], "caution": "Some of these results are doubtful; see the notes after them.", "structure": {"cell": {"a": 4.374, "c": 21.475}, "sites": [["Ba", "2a", 0, 0, 0], ["Ba", "4e", 0, 0, 0.1828], ["Y", "4e", 0, 0, 0.3987], ["O", "4e", 0, 0, 0.3001], ["O", "8g", 0, 0.5, 0.0826]], "relaxed_in": "r²SCAN", "starting_structure": "a calculated one from the Materials Project"}, "values": {"net_doping_per_cm3": [1e+18, 1e+19, 1e+20, 1e+21], "seebeck_coefficient_microvolt_per_K": {"300 K": [572, 374, 180, 88], "600 K": [690, 492, 301, 156], "900 K": [769, 571, 376, 200]}, "seebeck_coefficient_with_scattering_by_density_of_states_microvolt_per_K": {"300 K": [551, 352, 149, -7], "600 K": [614, 415, 218, 52], "900 K": [672, 474, 277, 101]}, "seebeck_coefficient_by_axis_microvolt_per_K": {"a": {"300 K": [572, 374, 180, 88], "600 K": [690, 492, 300, 155], "900 K": [769, 570, 375, 200]}, "c": {"300 K": [null, null, null, null], "600 K": [null, null, null, null], "900 K": [null, null, null, null]}}, "conductivity_over_relaxation_time_1e18_per_ohm_m_s": {"300 K": [0.018, 0.18, 1.7, 10], "600 K": [0.013, 0.13, 1.3, 10], "900 K": [0.011, 0.11, 1.1, 9.5]}, "conductivity_over_relaxation_time_by_axis_1e18_per_ohm_m_s": {"a": {"300 K": [0.027, 0.26, 2.5, 15], "600 K": [0.02, 0.2, 1.9, 15], "900 K": [0.016, 0.16, 1.6, 14]}, "c": {"300 K": [null, null, null, null], "600 K": [null, null, null, null], "900 K": [null, null, null, null]}}, "fermi_level_below_the_valence_band_top_eV": {"300 K": [-0.12, -0.06, 0.01, 0.13], "600 K": [-0.3, -0.18, -0.05, 0.1], "900 K": [-0.5, -0.32, -0.14, 0.06]}, "conductivity_mass_in_electron_masses": {"300 K": [1.6, 1.6, 1.7, 2.8], "600 K": [2.1, 2.1, 2.2, 2.7], "900 K": [2.6, 2.6, 2.7, 3.0]}, "seebeck_mass_in_electron_masses": {"300 K": [1.8, 1.8, 1.7, 3.1], "600 K": [2.3, 2.3, 2.4, 3.2], "900 K": [2.8, 2.8, 2.9, 3.2]}, "highest_power_factor_over_relaxation_time_1e10_W_per_m_K2_s": {"300 K": 7.9, "600 K": 25, "900 K": 38}, "doping_at_that_power_factor_per_cm3": {"300 K": 1e+21, "600 K": 1e+21, "900 K": 1e+21}, "seebeck_coefficient_at_that_power_factor_microvolt_per_K": {"300 K": 88, "600 K": 156, "900 K": 200}, "with_a_coefficient_of_at_least_100_microvolt_per_K": {"highest_power_factor_over_relaxation_time_1e10_W_per_m_K2_s": {"300 K": 5.5}, "doping_at_that_power_factor_per_cm3": {"300 K": 1e+20}, "seebeck_coefficient_at_that_power_factor_microvolt_per_K": {"300 K": 168}}, "gap_of_these_bands_eV": 3.99}, "ground_state": {"method": "r²SCAN", "program": "dft", "energy_above_hull_meV_per_atom": 48, "magnetic_order": "none"}, "notes_on_the_results": {"notes": ["The bands are r²SCAN's, corrected by a fit to HSE06's own levels at 40 k-points. Near the edges the fit misses a point that is left out of it by about 3 meV, on average.", "The bands have a gap of 3.99 eV, against a gap of 3.00 eV in r²SCAN with spin–orbit coupling.", "Within 0.3 eV of their top, the valence bands have maxima at the zone-boundary point k = (0.5, 0.5, 0) (one valley), at the zone-boundary point k = (0.5, 0.5, 0.5) (one valley, 0.12 eV lower), at the zone-boundary point k = (0, 0, 1) (one valley, 0.21 eV lower) and at Γ (one valley, 0.26 eV lower). Here k is in the reciprocal axes of the conventional cell. Valleys with a barrier of under 15 meV between them count as one. Where two bands cross, the interpolation can make the crossing look like a valley.", "The sums count the calculated bands' states within 1.2 eV of the band edges, with BoltzTraP2's limit on the Fermi function's argument (fd._FD_XMAX) set to 60. For the second set, our script finds the mean squared velocity at each energy in bins of 0.005 meV, on up to eight randomly shifted k-meshes.", "BoltzTraP2 interpolated the bands from 216 k-points that symmetry leaves distinct, and misses further points near the edges by about 1 meV. The crystal's lattice planes lie up to 10.7 Å apart, so each k-point near a band edge was put on a line of 12 across the zone, at right angles to those planes. As a check, the sums were repeated with lines of half as many, and with a Fourier series that is smoother from one line to the next, each time with other random shifts. That changes the given tables of Seebeck coefficients and conductivities by 3% or less, with a coefficient's size taken as at least 86 μV/K and at most 500. Any that it changes by over 5%, or doesn't give, is null, as is an axis's coefficient wherever its conductivity is. So is any mass or power factor that rests on one, or itself changes by over 10%, or whose best doping isn't settled. The values along an axis are null wherever it conducts under 2% as well as the best, since the fit's errors of a few meV can exceed the bands' own dispersion along it.", "The values without an axis are for grains of all orientations side by side. It can conduct under 5% as well along c as it does at best, so the coefficient there is of little use.", "The highest power factor is sought among the dopings of 10¹⁷ to 10²¹ per cm³ that give the coefficient the carriers' own sign, and leave the Fermi level within 0.5 eV of the gap. At 300, 600 and 900 K it is still rising at one of those limits. At 300 K its coefficient is under 100 μV/K in size, so the carriers' own conduction of heat would leave a poor thermoelectric.", "The remaining notes are on the crystal's structure and ground state.", "Learned potentials relaxed some other structures of this formula and put them higher, and DFT didn't calculate them, so one may still be lower."]}, "run_times": {"this_property": ["r²SCAN+SOC single point with band energies, 3 runs (11 atoms, 64 k-points): from 10 s (bands at 12 k-points) to 19 s (bands at 77 k-points) on 16 vCPUs (AMD EPYC), summing to 40 s.", "r²SCAN+SOC single point with band energies (11 atoms, 64 k-points, bands at 6 k-points): 21 s on 4 vCPUs (AMD EPYC).", "Gaussian-process model of a hybrid's correction to the bands, 3 runs: 1 to 2 s each on 4 vCPUs (Intel Xeon), summing to 4 s.", "HSE06+SOC single point with band energies, 2 runs (11 atoms, 25 k-points, light settings): 47 s (bands at 15 k-points) and 63 s (bands at 19 k-points) on 16 vCPUs (AMD EPYC).", "r²SCAN+SOC single point with band energies (11 atoms, 64 k-points, bands at 135 k-points): 21 s on 16 vCPUs (Intel Xeon).", "BoltzTraP2, band interpolation and Boltzmann transport, 3 runs (11 atoms, 13 bands): from 23 s (115 irreducible k-points) to 31 s (216 irreducible k-points) on 4 vCPUs (AMD EPYC), summing to 81 s.", "BoltzTraP2, band interpolation and search for valleys (11 atoms, 13 bands, 87 irreducible k-points): 4 s on 4 vCPUs (AMD EPYC).", "Together these used 53 vCPU-minutes."]}}